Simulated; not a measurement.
{"step": "C2H4* + O* → CH2CH* + OH*", "face": "Mo(111)", "about": "Part of a network of reactions for the thermal atomic layer deposition of Mo on itself. The slab was cut from the crystal at rev-vdW-DF2's lattice (a = 3.149 Å), and is 9.7 Å thick, with its lowest 50% of atoms held. In rev-vdW-DF2 its surface energy is 8% above that of the lowest face that was tried, (110). In rev-vdW-DF2's tests of this slab with Cl, CO and an adatom, a finer k-mesh than the energies' moved an energy of adsorption by up to 0.03 eV (1.5%), a wider cell (where the site was the same) by 0.010 eV (0.6%), and more held layers by 0.06 eV (3.7%), where the percentages are of those energies' mean size.", "method": "Plane-wave PAW DFT in our DFT code. rev-vdW-DF2 made the structures and vibrations, from starts that learned potentials proposed, and r²SCAN+rVV10, optB88-vdW and RPBE are single points on those structures. optB88-vdW is close kin to rev-vdW-DF2, so their agreement shows little, and RPBE has no dispersion, so it binds large fragments too weakly. A star marks what is adsorbed. Each fragment is alone in its cell on a clean face, where a film that grows is crowded and rough. Energies are electronic, with no zero-point energy unless they say so. The slab is Mo84, with its lowest 42 atoms held, in a cell of 1.20 nm² by 25 Å, with a dipole correction. Its k-mesh is 2×2 shifted for structures and 3×3 shifted for energies, which are extrapolated from a Gaussian smearing of 0.2 eV. Each energy had a search for lower electronic states. rev-vdW-DF2's also tested for a magnet, and the other methods have spin only where it found one. Wavenumbers are with the slab held still, so by the reduced mass the stretch of a bond to one of its atoms is too low, by up to about half where that atom is much the lighter. Reactants and products are each at their lowest found, and apart, from runs that aren't among those timed here. Atoms count as bonded within 1.22 times the sum of their covalent radii plus 0.1 Å, and hollows of different stacking aren't told apart.", "search": "The learned potential PET-MAD began 18 scans and 40 guesses with the bonds half made, and refined the lowest, which it also tried at 24 other places. Another learned potential climbed from 32 copies of the lowest tops. DFT tried 2 of the lowest paths, and a lower one may exist. Moves between sites and conformers are taken to be faster than the step. One calculator jumped between all these structures, which is the likely cause of any warning on its trajectory's energy.", "known_errors": ["Against 15 barriers of small molecules on Ru, Rh, Ir and NiAl, derived from measurements (three are those of functionals that match molecular beams, one of them RPBE), the mean absolute error was 0.41 eV (46% of the mean size) in rev-vdW-DF2, 0.50 (55%) in r²SCAN+rVV10, 0.35 (39%) in optB88-vdW and 0.16 (18%) in RPBE. On average rev-vdW-DF2 put the 7 from the gas 0.56 eV (77%) too low, the 5 splittings on the surface 0.29 eV (31%) too low and the 3 recombinations 0.28 eV (22%) too high. In rev-vdW-DF2, 29 differences between them of over 0.2 eV (0.87 on average) were 58% off, and 86% had the right sign. So rev-vdW-DF2 missed our pass mark (0.2 eV and 25%, with differences under 50% off and 85% right in sign). RPBE met it. Trends between faces are barely tested. No measured case had a halogen, a precursor or a large ligand, or was on Mo or a silicide.", "A random 162 steps were searched again on PET-MAD alone, about three times as hard and from another seed. In rev-vdW-DF2 its top was over 0.1 eV lower (about 14% of a typical barrier) in 24, and that much higher in 11. Only 10 of the lower ones were converged saddles that lead to the products, and those were at most 0.5 eV lower.", "As a test of the program alone, VASP made r²SCAN+rVV10 single points on the same structures for 1099 steps of smaller fragments without spin. Its barriers differed from our DFT code's by a mean 0.004 eV (0.6% of their mean size), and by at most 0.03."], "outcome": "The top is a saddle that was converged on DFT's forces, with a negative curvature along its mode. DFT relaxations from its two sides gave the structures before and after it. Those could stop at 0.05 eV/Å, so either may be a shelf and no true minimum.", "top_above_the_reactants_eV": {"rev-vdW-DF2": 1.14, "r²SCAN+rVV10": 1.19, "optB88-vdW": 1.17, "RPBE": 1.05, "range": "0.14 eV, 12% of their mean size (0.05 eV without RPBE)"}, "reaction_energy_eV": {"rev-vdW-DF2": 0.54, "r²SCAN+rVV10": 0.52, "optB88-vdW": 0.53, "RPBE": 0.33, "range": "0.21 eV, 44% of their mean size (0.02 eV without RPBE)", "signs": "agree"}, "rates": {"about": "By transition-state theory, at kT/h over the highest in free energy of the top and the two sides, with no tunnelling, diffusion or count of equivalent paths. Where two fragments meet, a constant is per site, and is to be multiplied by both coverages. The adsorbate's atoms vibrate harmonically on a rigid slab, with imaginary modes and those under 50 cm⁻¹ raised to that, which understates the entropy of what is loosely bound.", "°C": [200, 300, 400], "forward": {"rev-vdW-DF2_zero_point_change_to_the_top_eV": -0.15, "rev-vdW-DF2_prefactor_over_the_top_at_300_°C_per_s": "3.5e+12", "log10_rate_constant_per_s": {"rev-vdW-DF2": [2.0, 3.8, 5.2], "r²SCAN+rVV10": [1.4, 3.4, 4.8], "optB88-vdW": [1.6, 3.5, 4.9], "RPBE": [3.0, 4.7, 5.9], "range": [1.6, 1.3, 1.1], "range_without_RPBE": [0.6, 0.4, 0.4]}}, "backward": {"rev-vdW-DF2_zero_point_change_to_the_top_eV": -0.13, "rev-vdW-DF2_prefactor_over_the_top_at_300_°C_per_s": "2.7e+12", "log10_rate_constant_per_s": {"rev-vdW-DF2": [7.5, 8.4, 9.0], "r²SCAN+rVV10": [6.6, 7.7, 8.4], "optB88-vdW": [7.0, 7.9, 8.6], "RPBE": [6.3, 7.3, 8.1], "range": [1.2, 1.1, 0.9], "range_without_RPBE": [0.9, 0.7, 0.6]}}}, "in_rev-vdW-DF2": {"apart": {"C2H4*": "C to 2 Mo (×2)", "O*": "O to 4 Mo", "CH2CH*": "C to 2 Mo (×2); H to 1 Mo", "OH*": "O to 2 Mo"}, "along_the_path": {"before": {"eV_against_the_top_on_the_structures_mesh": -0.93, "parting_C4–H5_Å": 1.12, "forming_H5–O7_Å": 2.89, "bonded": "C to 2 Mo (×2); O to 2 Mo"}, "top": {"eV_against_the_top_on_the_structures_mesh": 0.0, "parting_C4–H5_Å": 1.49, "forming_H5–O7_Å": 1.25, "bonded": "C to 2 Mo (×2); H to 1 Mo; O to 2 Mo"}, "after": {"eV_against_the_top_on_the_structures_mesh": -0.66, "parting_C4–H5_Å": 3.46, "forming_H5–O7_Å": 0.97, "bonded": "C to 2 Mo (×2); H to 1 Mo; O to 2 Mo"}}, "at_the_top": {"bonds_to_the_slab_Å": {"C1–Mo(s)": [2.26, 2.38], "H3–Mo(s)": [2.06], "C4–Mo(s)": [2.11, 2.4], "O7–Mo(s)": [2.02, 2.1]}, "own_bonds_Å": {"C1–H2": 1.1, "C1–H3": 1.15, "C1–C4": 1.45, "C4–H6": 1.11, "H5–O7": 1.25}, "bader_charge_e": -1.62, "bader_charges_e": {"C1": -0.36, "H2": 0.03, "H3": -0.03, "C4": -0.58, "H5": 0.41, "H6": 0.01, "O7": -1.1}, "work_function_eV": {"clean": 4.27, "with_it": 4.18}, "d_band_centre_of_the_bonded_atoms_when_clean_eV": -0.14, "largest_move_of_a_slab_atom_Å": 0.2, "wavenumbers_cm-1": "1506i 151 218 281 309 362 386 421 528 615 698 918 1010 1117 1187 1206 1238 1321 2396 2831 2959", "structure_Å": "C1 0.00 0.00 1.56; H2 0.71 0.23 2.37; H3 -0.30 -1.11 1.59; C4 -1.18 0.84 1.47; H5 -2.34 -0.09 1.39; H6 -1.22 1.64 2.24; O7 -3.25 -0.94 1.18; Mo(s) 0.11 1.13 -0.53; Mo(s) 1.03 -1.32 0.04; Mo(s) -2.44 1.76 0.05; Mo(s) -4.06 -0.26 -0.64; Mo(s) -3.14 -2.63 0.08"}}, "run_times": ["a search for a fragment's poses with the learned potential PET-MAD (90 atoms): 122 s on 16 vCPUs (Intel Xeon).", "a search for a step's saddles with the learned potential PET-MAD (91 atoms): 2,250 s on 16 vCPUs (Intel Xeon).", "rev-vdW-DF2 search for a saddle and its ends in our DFT code, with the learned potential PET-MAD choosing the steps (91 atoms): 1,723 s on 16 vCPUs (Intel Xeon).", "rev-vdW-DF2 relaxation of a slab in our DFT code (84 atoms): 71 s on 16 vCPUs (Intel Xeon).", "rev-vdW-DF2 single point on a slab in our DFT code, with a search for lower electronic states, 3 runs (84 to 91 atoms): 55 to 929 s each on 16 vCPUs (AMD EPYC, Intel Xeon).", "r²SCAN+rVV10 single point on a slab in our DFT code, with a search for lower electronic states, 2 runs (84 to 91 atoms): 183 to 202 s each on 16 vCPUs (AMD EPYC).", "optB88-vdW single point on a slab in our DFT code, with a search for lower electronic states, 2 runs (84 to 91 atoms): 81 to 859 s each on 16 vCPUs (Intel Xeon).", "RPBE single point on a slab in our DFT code, with a search for lower electronic states, 2 runs (84 to 91 atoms): 168 to 216 s each on 16 vCPUs (Intel Xeon).", "searches for saddles and their ends with a learned potential, and not DFT (91 atoms): 21 s on one shared H100.", "rev-vdW-DF2 force constants of an adsorbate by finite differences in our DFT code, 2 runs (91 atoms): 295 to 959 s each on 16 vCPUs (AMD EPYC)."]}